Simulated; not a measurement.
{"formula": "TlBaTeBr", "space_group": "R-3m", "property": "effective masses", "method": {"name": "r²SCAN+rVV10 without spin–orbit coupling or phonons, as the bare bands' conductivity masses, averaged over each edge's carriers at 300 K", "program": "The DFT code and BoltzTraP2 26.3.1"}, "notes": ["A carrier's mass is the harmonic mean over directions.", "The distance to the next band is the least at one k-point, among the states within 0.1 eV of the edge.", "Spin–orbit coupling on its heavy atoms can change the masses markedly.", "Coordinates of k are in the reciprocal axes of the conventional cell.", "The remaining notes are on the crystal's structure and ground state.", "Without spin–orbit coupling, the gap in r²SCAN+rVV10 of a halide of Tl or Pb is typically about 10% too narrow.", "With spin–orbit coupling a gap in r²SCAN+rVV10 is usually too narrow, so it needn't be nearer the real one than the gap without."], "caution": "Some of these results are doubtful; see the notes after them.", "values": {"electron_mass_mₑ": 1.0, "electron_masses_by_direction_mₑ": {"in the ab plane": 0.73, "along c": 6.4}, "electron_density_of_states_mass_mₑ": 2.8, "effective_density_of_conduction_states_at_300_K_per_cm3": 1.2e+20, "conduction_bottom_at": "zone-boundary point k = (0, 0.5, 1)", "distance_to_the_next_conduction_band_eV": 0.71, "hole_mass_mₑ": 3.4, "hole_masses_by_direction_mₑ": {"in the ab plane": 3.6, "along c": 3.0}, "hole_density_of_states_mass_mₑ": 6.1, "effective_density_of_valence_states_at_300_K_per_cm3": 3.8e+20, "valence_top_at": "zone-boundary point k = (0, 0, 1.5)", "distance_to_the_next_valence_band_eV": 0.14}, "structure": {"cell": {"a": 5.032, "c": 43.549}, "sites": [["Tl", "6c", 0, 0, 0.1944], ["Ba", "6c", 0, 0, 0.3893], ["Te", "6c", 0, 0, 0.1017], ["Br", "6c", 0, 0, 0.3081]], "relaxed_in": "r²SCAN+rVV10", "starting_structure": "a calculated one from the Alexandria database"}, "ground_state": {"method": "r²SCAN+rVV10", "program": "dft", "energy_above_hull_meV_per_atom": 70, "magnetic_order": "none"}, "notes_on_the_results": {"notes": ["HSE06 puts the conduction bottom at Γ, so the electrons' masses may differ from these.", "With spin–orbit coupling the conduction bottom is at Γ, so the electrons' masses may differ from these."], "on_the_method": {"known_error": "We have no test on bands as narrow as its holes', whose masses depend strongly on the functional, and whose real carriers often hop as small polarons."}}, "run_times": {"this_property": ["r²SCAN+rVV10 single point with band energies (8 atoms, 49 k-points, bands at 21 k-points): 14 s on 4 vCPUs (Intel Xeon).", "r²SCAN+rVV10 single point with band energies, 5 runs (8 atoms, 49 k-points): from 9 s (bands at 118 k-points) to 27 s (bands at 159 k-points) on 16 vCPUs (Intel Xeon), summing to 90 s.", "BoltzTraP2, band interpolation and Boltzmann transport (8 atoms, 3 bands, 514 irreducible k-points): 7 s on 4 vCPUs (AMD EPYC).", "Together these used 25 vCPU-minutes."]}}